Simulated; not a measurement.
{"formula": "MgFe6P4", "space_group": "P-6m2", "property": "magnetic ground state among collinear orders", "method": {"name": "r²SCAN", "program": "dft", "known_error": "On metals of V to Ni other than oxides and halides in our tests, it told rightly whether a magnet has a net moment or is an antiferromagnet in 82 of 96, made strong magnets' net moments 14% too large on average, and gave moments to 13 of 22 that have no magnetic order. Its competing phases and elements may have used any of our builds. Put on one zero, their energies agreed within 0.13 meV per atom in nine of ten, but about one magnetic run in fifty ended in another state."}, "notes": ["The moments are spins alone, and a site's is that within a sphere whose radius is about 0.4 of its atom's shortest bond.", "A label such as Fe1 counts that element's sites, in the structure's order.", "Moments that are too large can reverse the polarisation's sign, as they do in iron.", "r²SCAN puts the magnetic metals Cr, Fe and Co too low in energy beside many of their compounds, so one that has been made can seem unstable, most of all where that element is among its competing phases.", "In our tests r²SCAN made most magnetic metals' net moments too large, a few by over half. A weak moment can be several times too large, and even a large one may not be real."], "caution": "Some of these results are doubtful; see the notes after them.", "structure": {"cell": {"a": 6.785, "c": 3.313}, "sites": [["Mg", "1a", 0, 0, 0], ["Fe", "3j", 0.5368, 0.4632, 0], ["Fe", "3k", 0.1987, 0.8013, 0.5], ["P", "1c", "1/3", "2/3", 0], ["P", "3k", 0.8213, 0.1787, 0.5]], "relaxed_in": "r²SCAN", "starting_structure": "a calculated one, made by putting other elements into a structure from the Materials Project or the Crystallography Open Database and relaxing it with the learned potential PET-OMat"}, "values": {"magnetic_order": "ferrimagnetic", "kind_of_order_is_decided_in_this_method": false, "net_moment_μB_per_formula_unit": 5.83, "magnetisation_T": 0.51, "site_moments_μB": {"Fe1": [2.49, 1.84], "Fe2": [2.15, -1.42], "P2": [-0.01, -0.04]}, "spin_polarisation_at_fermi_level_percent": -44, "list_of_orders": [{"order": "the ground state's order (spins opposed in none of the Fe1–Fe1 pairs at 2.64 Å and 2/3 of the Fe1–Fe2 pairs at 2.68 Å)", "energy_meV_per_magnetic_atom": -34}, {"order": "spins opposed in 2/3 of the Fe1–Fe1 pairs at 2.64 Å and 1/3 of the Fe1–Fe2 pairs at 2.68 Å", "energy_meV_per_magnetic_atom": -29}, {"order": "spins opposed in 2/3 of the Fe1–Fe1 pairs at 2.64 Å and none of the Fe1–Fe2 pairs at 2.68 Å", "energy_meV_per_magnetic_atom": -22}, {"order": "parallel spins", "energy_meV_per_magnetic_atom": 0}]}, "ground_state": {"method": "r²SCAN", "program": "dft", "energy_above_hull_meV_per_atom": 41}, "notes_on_the_results": {"notes": ["By their coarse meshes of k-points, the list's energies can be several meV off.", "The polarisation is averaged over about 0.1 eV, and is negative since it favours the minority spin.", "The magnetic order is undecided, since the lowest states are too close to rank with confidence. One of them has a net moment of 0.2 μB per formula unit, and the values are for another. Spins are parallel out to 2.64 Å, and opposed in 2/3 of the Fe1–Fe2 pairs at 2.68 Å and in 2/3 of the Fe2–Fe2 pairs at 2.74 Å.", "This is the lowest state found from 32 collinear starts. The list's distances and energies, per Fe, are from rougher runs with fewer k-points, on one structure close to the final one. With the two compared states relaxed and with the full k-points, this state lies 40 meV per Fe below parallel spins. The list leaves out further states, from −9.2 up.", "By our own fit to the orders' energies, the couplings compete. So a non-collinear order, which this search leaves out, is likely to be lower.", "In its magnetic order, a distortion strains the crystal by up to 1.1% and shifts atoms by up to 0.09 Å, which is averaged out in the structure that is given."]}}